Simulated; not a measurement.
{"formula": "TlRuCl6", "space_group": "C2/c", "property": "magnetic ground state among collinear orders", "method": {"name": "r²SCAN+rVV10", "program": "dft", "known_error": "On insulators without a U in our tests, it told rightly whether a magnet has a net moment or is an antiferromagnet in 124 of 135, missed measured ordered moments by 0.4 μB on average, and gave an order to 9 of 22 that really have none. Its competing phases and elements may have used any of our builds. Put on one zero, their energies agreed within 0.13 meV per atom in nine of ten, but about one magnetic run in fifty ended in another state."}, "notes": ["The moments are spins alone, and a site's is that within a sphere whose radius is about 0.4 of its atom's shortest bond. That holds only a third to three quarters of a 4d or 5d ion's spin.", "A label such as Cl1 counts that element's sites, in the structure's order.", "The values with spin–orbit coupling rest on a further run, with no atom moved and the spins started along c. All the others leave it out.", "Without a U, the gap in r²SCAN+rVV10 of a compound with moments on an open d shell can be several times too narrow.", "The magnetic orders were compared without spin–orbit coupling, which is strong on Ru, and can change which is lowest."], "caution": "Some of these results are doubtful; see the notes after them.", "values": {"magnetic_order": "antiferromagnetic", "kind_of_order_is_decided_in_this_method": true, "net_moment_μB_per_formula_unit": 0.0, "site_moments_μB": {"Ru": [1.59, -1.59], "Cl1": [0.11, -0.11], "Cl2": [0.08, -0.08], "Cl3": [0.07, -0.07]}, "with_spin_orbit": {"sizes_of_spin_moments_μB": {"Ru": 1.58}}, "without_it_on_the_same_k_points": {"sizes_of_spin_moments_μB": {"Ru": 1.59}}, "list_of_orders": [{"order": "the ground state's order (spins opposed in all of the Ru–Ru pairs at 6.39 Å and none at 6.49 Å)", "energy_meV_per_magnetic_atom": -71}, {"order": "spins opposed in all of the Ru–Ru pairs at 6.39 Å and all at 6.49 Å", "energy_meV_per_magnetic_atom": -70}, {"order": "spins opposed in none of the Ru–Ru pairs at 6.39 Å and all at 6.49 Å", "energy_meV_per_magnetic_atom": -62}, {"order": "spins opposed in half of the Ru–Ru pairs at 6.39 Å and half at 6.49 Å", "energy_meV_per_magnetic_atom": -47}, {"order": "parallel spins", "energy_meV_per_magnetic_atom": 0}]}, "structure": {"cell": {"a": 9.68, "b": 8.105, "c": 10.51, "beta": 93.48}, "sites": [["Tl", "4e", 0, 0.5132, 0.25], ["Ru", "4c", 0.25, 0.25, 0], ["Cl", "8f", 0.0332, 0.1748, 0.9207], ["Cl", "8f", 0.1862, 0.2082, 0.2065], ["Cl", "8f", 0.1827, 0.4766, 0.5067]], "relaxed_in": "r²SCAN+rVV10", "starting_structure": "a calculated one from the Alexandria database"}, "ground_state": {"method": "r²SCAN+rVV10", "program": "dft", "energy_above_hull_meV_per_atom": 22}, "notes_on_the_results": {"notes": ["By their coarse meshes of k-points, the list's energies can be several meV off.", "Spins are opposed in all of the Ru–Ru pairs at 6.31 Å and in none at 6.64 Å. The spins form alternating (100) layers, 4.8 Å apart. With its spins parallel, the net moment is 2.97 μB per formula unit, which counts the spin outside the spheres too.", "This is the lowest state found from 15 collinear starts. The list's distances and energies, per Ru, are from rougher runs with fewer k-points, on one structure from earlier in the search, far from the final one. With the two compared states relaxed and with the full k-points, this state lies 58 meV per Ru below parallel spins. The list leaves out further states, from −32 up.", "The ground state's band edges weren't searched for again with spin–orbit coupling, so its gap with that may be too wide."]}}